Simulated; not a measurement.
{"formula": "Ag2TaV2Se6", "space_group": "C2/m", "property": "electric field gradients and quadrupole couplings", "method": {"name": "r²SCAN", "program": "dft", "known_error": "In our tests on 74 crystals, none a known magnet or with a U, 83 quadrupole couplings lay typically 10% from the measured ones, but small ones can be far off, and in four salts with nearly degenerate d orbitals Fe's Mössbauer splittings were mostly 1.6 to 3 times too large."}, "notes": ["The gradients are for atoms at rest. Vzz is the tensor's principal value of largest size. A coupling is the size of eQVzz/h, for the isotope's tabulated quadrupole moment Q (Stone, IAEA, INDC(NDS)-0833, 2021). A site's number counts its element's sites in the structure's order.", "Spin–orbit coupling is left out, which can move the gradients at and beside Ta. In our tests it moved some heavy elements' by next to nothing, and Bi's in Bi₂Se₃ by over half.", "The gradients are those of the magnetic state, whose order, uneven filling of the orbitals or slight distortion can give a site a gradient or an asymmetry that the structure's symmetry forbids. Where it makes a site's atoms differ, the largest is given. An NQR line leaves out the hyperfine field of that order, which would split it.", "The remaining notes are on the crystal's structure and ground state.", "r²SCAN can choose the wrong magnetic order, or give one to a crystal that really has none."], "caution": "Some of these results are doubtful; see the notes after them.", "values": {"sites": {"Ag": {"Vzz_1e21_V_per_m2": -3.11, "asymmetry": 0.8}, "Ta": {"Vzz_1e21_V_per_m2": 9.83, "asymmetry": 0.57, "isotope": "181Ta", "quadrupole_coupling_size_MHz": 754, "highest_NQR_line_MHz": 156}, "V": {"Vzz_1e21_V_per_m2": -3.84, "asymmetry": 0.76, "Vzz_axis": "at 78° to its shortest bond (to Se)", "isotope": "51V", "quadrupole_coupling_size_MHz": 4.83, "highest_NQR_line_MHz": 0.971}, "Se1": {"Vzz_1e21_V_per_m2": -6.43, "asymmetry": 0.25}, "Se2": {"Vzz_1e21_V_per_m2": -6.76, "asymmetry": 0.42}}}, "structure": {"cell": {"a": 6.397, "b": 10.931, "c": 6.726, "beta": 87.66}, "sites": [["Ag", "4g", 0, 0.331, 0], ["Ta", "2c", 0, 0, 0.5], ["V", "4h", 0, 0.3474, 0.5], ["Se", "4i", 0.316, 0, 0.734], ["Se", "8j", 0.1701, 0.167, 0.2808]], "relaxed_in": "r²SCAN", "starting_structure": "a calculated one from the Alexandria database"}, "ground_state": {"method": "r²SCAN", "program": "dft", "energy_above_hull_meV_per_atom": 62, "magnetic_order": "antiferromagnetic"}, "notes_on_the_results": {"notes": ["By Löwdin's projections, V's d orbitals hold 3.75 electrons, and dxy + dx²−y² − (dxz + dyz)/2 − dz² is −0.27, with z along the axis of Vzz. These counts move charge from anions to cations, so they compare only between sites with like neighbours, and to about 0.03 electron. A positive imbalance makes Vzz more positive, but uneven p orbitals, which aren't counted, often outweigh it.", "Where the asymmetry is near 1, Vzz's sign and axis say little.", "The remaining notes are on the crystal's structure and ground state.", "The crystal's relaxation moved far from the starting structure.", "In its magnetic order, a distortion strains the crystal by up to 0.3% and shifts atoms by up to 0.02 Å, which is averaged out in the structure that is given.", "Without a U, the gap in r²SCAN of a compound with moments on an open d shell can be several times too narrow."]}, "run_times": {"this_property": ["r²SCAN single point with electric field gradients (22 atoms, 96 k-points, spin-polarised): 1.7 min on 16 vCPUs (Intel Xeon).", "r²SCAN single point (22 atoms, 96 k-points, spin-polarised): 2.0 min on 16 vCPUs (Intel Xeon).", "Together these used 58 vCPU-minutes."]}}